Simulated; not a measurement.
{"formula": "Cs2Zn3S4", "space_group": "Ibam", "property": "Seebeck coefficient against doping and temperature", "of": {"carriers": "holes"}, "method": {"name": "Boltzmann equation at a constant relaxation time, on r²SCAN's bands with spin–orbit coupling and without rVV10", "program": "The DFT code and BoltzTraP2 26.3.1", "known_error": "In our only tests with gaps over 1 eV in r²SCAN, on three oxides and TiCoSb, whose gaps reach 2.2 eV, it fell short of all 14 measured coefficients, typically by a third. Our checks add no k-points between the lines that a note describes, so a value can occasionally be off by several times what they show, above all where many bands cross near an edge, as in a supercell."}, "notes": ["Each mass is that of one parabolic band with as many holes and the same conductivity or Seebeck coefficient.", "The values without an axis are for grains of all orientations side by side.", "While one sign of carrier conducts, the coefficient depends on how the relaxation time changes with energy, and not on its length. The second set of values has scattering in proportion to the density of states, which in doped crystals missed measurements by more, nearly always falling short, and sometimes had the wrong sign.", "Doping only moves the Fermi level in the static crystal's bands, which is crude at 10²¹ per cm³. Phonon drag and polarons are left out, and whether the crystal can be so doped or so heated isn't calculated.", "The remaining notes are on the crystal's structure and ground state.", "The gap in r²SCAN+rVV10 is typically 20 to 30% too narrow, by our tests."], "caution": "Some of these results are doubtful; see the notes after them.", "values": {"net_doping_per_cm3": [1e+18, 1e+19, 1e+20, 1e+21], "seebeck_coefficient_microvolt_per_K": {"300 K": [608, 412, 231, 103], "600 K": [736, 538, 343, 169], "900 K": [792, 594, 397, 208]}, "seebeck_coefficient_with_scattering_by_density_of_states_microvolt_per_K": {"300 K": [498, 304, 133, 39], "600 K": [634, 437, 246, 100], "900 K": [711, 513, 318, 146]}, "seebeck_coefficient_by_axis_microvolt_per_K": {"a": {"300 K": [634, 437, 253, 123], "600 K": [760, 562, 366, 184], "900 K": [802, 603, 405, 210]}, "b": {"300 K": [617, 421, 237, 96], "600 K": [734, 536, 341, 164], "900 K": [796, 598, 401, 214]}, "c": {"300 K": [566, 370, 191, 67], "600 K": [690, 492, 299, 136], "900 K": [759, 561, 365, 184]}}, "conductivity_over_relaxation_time_1e18_per_ohm_m_s": {"300 K": [0.014, 0.14, 1.3, 10], "600 K": [0.011, 0.11, 1.1, 9.3], "900 K": [0.009, 0.09, 0.9, 8.3]}, "conductivity_over_relaxation_time_by_axis_1e18_per_ohm_m_s": {"a": {"300 K": [0.014, 0.14, 1.4, 13], "600 K": [0.013, 0.13, 1.3, 13], "900 K": [0.012, 0.12, 1.2, 12]}, "b": {"300 K": [0.016, 0.16, 1.5, 13], "600 K": [0.012, 0.12, 1.2, 11], "900 K": [0.01, 0.1, 1.0, 9.6]}, "c": {"300 K": [0.012, 0.12, 1.0, 5.2], "600 K": [0.0063, 0.063, 0.6, 4.3], "900 K": [0.0044, 0.044, 0.43, 3.6]}}, "fermi_level_below_the_valence_band_top_eV": {"300 K": [-0.11, -0.05, 0.02, 0.12], "600 K": [-0.3, -0.18, -0.06, 0.09], "900 K": [-0.51, -0.33, -0.15, 0.05]}, "conductivity_mass_in_electron_masses": {"300 K": [2.0, 2.0, 2.1, 2.7], "600 K": [2.6, 2.6, 2.7, 3.0], "900 K": [3.1, 3.1, 3.1, 3.4]}, "seebeck_mass_in_electron_masses": {"300 K": [2.4, 2.5, 2.7, 3.7], "600 K": [3.3, 3.3, 3.3, 3.6], "900 K": [3.4, 3.4, 3.4, 3.4]}, "highest_power_factor_over_relaxation_time_1e10_W_per_m_K2_s": {"300 K": 11, "600 K": 27, "900 K": 36}, "doping_at_that_power_factor_per_cm3": {"300 K": 9e+20, "600 K": 1e+21, "900 K": 1e+21}, "seebeck_coefficient_at_that_power_factor_microvolt_per_K": {"300 K": 106, "600 K": 169, "900 K": 208}, "gap_of_these_bands_eV": 3.52}, "structure": {"cell": {"a": 5.785, "b": 11.265, "c": 13.848}, "sites": [["Cs", "8j", 0.2337, 0.3796, 0], ["Zn", "4a", 0, 0, 0.25], ["Zn", "8g", 0, 0.2743, 0.25], ["S", "16k", 0.2213, 0.1329, 0.1561]], "relaxed_in": "r²SCAN+rVV10", "starting_structure": "a calculated one from the Materials Project"}, "ground_state": {"method": "r²SCAN+rVV10", "program": "dft", "energy_above_hull_meV_per_atom": 0, "magnetic_order": "none"}, "notes_on_the_results": {"notes": ["The bands have a gap of 3.52 eV, against a gap of 3.55 eV without spin–orbit coupling.", "Within 0.3 eV of their top, the valence bands have maxima at Γ (one valley), at Γ (one valley, 0.03 eV lower), at Γ (one valley, 0.11 eV lower) and at a point near k = (0, 0.68, 0.01) (2 valleys, 0.27 eV lower). Here k is in the reciprocal axes of the conventional cell. Valleys with a barrier of under 15 meV between them count as one. Where two bands cross, the interpolation can make the crossing look like a valley.", "The sums count the calculated bands' states within 1.2 eV of the band edges, with BoltzTraP2's limit on the Fermi function's argument (fd._FD_XMAX) set to 60. For the second set, our script finds the mean squared velocity at each energy in bins of 0.005 meV, on up to eight randomly shifted k-meshes.", "BoltzTraP2 interpolated the bands from 448 k-points that symmetry leaves distinct, and misses further points near the edges by about 1 meV. The crystal's lattice planes lie up to 8.7 Å apart, so each k-point near a band edge was put on a line of 16 across the zone, at right angles to those planes. As a check, the sums were repeated with lines of half as many, with other random shifts. That changes the given tables of Seebeck coefficients and conductivities by 3% or less, with a coefficient's size taken as at least 86 μV/K and at most 500.", "The highest power factor is sought among the dopings of 10¹⁷ to 10²¹ per cm³ that give the coefficient the carriers' own sign, and leave the Fermi level within 0.5 eV of the gap. At 600 and 900 K it is still rising at one of those limits."]}, "run_times": {"this_property": ["r²SCAN single point (18 atoms, 24 k-points): 15 s on 4 vCPUs (AMD EPYC).", "r²SCAN single point (18 atoms, 128 k-points): 10 s on 16 vCPUs (AMD EPYC).", "r²SCAN single point with band energies (18 atoms, 24 k-points, bands at 58 k-points): 13 s on 16 vCPUs (AMD EPYC).", "r²SCAN single point with band energies (18 atoms, 24 k-points, bands at 16 k-points): 24 s on 4 vCPUs (AMD EPYC).", "r²SCAN+SOC single point with band energies, 3 runs (18 atoms, 24 k-points): from 11 s (bands at 9 k-points) to 44 s (bands at 67 k-points) on 16 vCPUs (AMD EPYC), summing to 80 s.", "r²SCAN+SOC single point with band energies, 2 runs (18 atoms, 24 k-points, bands at 190 k-points): 3.0 to 3.6 min each on 16 vCPUs (Intel Xeon).", "BoltzTraP2, band interpolation and Boltzmann transport, 2 runs (18 atoms, 18 bands): 19 s (223 irreducible k-points) and 21 s (448 irreducible k-points) on 4 vCPUs (AMD EPYC).", "BoltzTraP2, band interpolation and search for valleys (18 atoms, 18 bands, 74 irreducible k-points): 3 s on 4 vCPUs (AMD EPYC).", "Together these used 2.3 vCPU-hours."]}}